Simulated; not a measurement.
{"formula": "Nb3Mo", "space_group": "Fm-3m", "property": "plasma frequency and Fermi velocity", "method": {"name": "r²SCAN", "program": "The DFT code and BoltzTraP2 26.3.1", "known_error": "In our tests on 28 metals, its plasma frequencies missed the measured ones by 13% in the median and were mostly too high, most of all in the magnets Fe and FeSn, at 1.7 and 2.6 times the measured."}, "notes": ["BoltzTraP2 interpolated the bands from 104 irreducible k-points. The sums over the Fermi surface are at 300 K, without spin–orbit coupling. The plasma frequency is Drude's, unscreened. All electrons are taken to have one mean free path λ, which isn't calculated. Correlations that make electrons heavier are left out."], "values": {"plasma_frequency_eV": 8.55, "rms_fermi_velocity_1e5_m_per_s": 6.75, "resistivity_times_mean_free_path_1e-16_ohm_m2": 4.95}, "structure": {"cell": {"a": 6.514}, "sites": [["Nb", "4a", 0, 0, 0], ["Nb", "8c", 0.25, 0.25, 0.25], ["Mo", "4b", 0.5, 0.5, 0.5]], "relaxed_in": "r²SCAN", "starting_structure": "a calculated one from the Open Quantum Materials Database"}, "ground_state": {"method": "r²SCAN", "program": "dft", "energy_above_hull_meV_per_atom": 21, "magnetic_order": "none"}, "notes_on_the_results": {"notes": ["On their own k-mesh, these sums have 1.06 states per eV and atom at the Fermi level."]}, "run_times": {"this_property": ["r²SCAN single point with band energies, 3 runs (4 atoms, 9×9×9 k-mesh): from 4 s (bands at 45 k-points) to 10 s (bands at 104 k-points) on 4 vCPUs, summing to 20 s.", "BoltzTraP2, band interpolation and Boltzmann transport, 2 runs (4 atoms, 5 bands): 14 s (45 irreducible k-points) and 15 s (104 irreducible k-points) on 4 vCPUs (AMD EPYC).", "Together these used 3.3 vCPU-minutes."]}}